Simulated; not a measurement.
{"formula": "Ba2Au3ZnSb4", "space_group": "P-4m2", "property": "Mössbauer parameters", "of": {"nucleus": "121Sb"}, "method": {"name": "r²SCAN+rVV10", "program": "dft", "known_error": "In our tests its isomer shifts missed 16 measured ones by 0.5 mm/s on average, and its quadrupole couplings missed 83 measured ones of various elements, three of them Sb's, by 10% in the median."}, "notes": ["The parameters are for atoms at rest. Velocities are for the γ ray of 37.13 keV. The coupling is eQVzz, for the ground level's tabulated quadrupole moment Q of −543 mb (Stone, IAEA, INDC(NDS)-0833, 2021). A site's number counts its element's sites in the structure's order.", "The isomer shift is against InSb, from the density at the nucleus by a straight line that is fitted to the measured shifts of 16 sites. In our tests that line put InSb itself at +0.47 mm/s, and not at zero. How well it ranks similar crystals hasn't been tested.", "Spin–orbit coupling is left out, which can move the gradients at and beside Au and Sb. In our tests it moved some heavy elements' by next to nothing, and Bi's in Bi₂Se₃ by over half."], "caution": "Some of these results are doubtful; see the notes after them.", "values": {"sites": {"Sb1": {"isomer_shift_mm_per_s": -1.94, "quadrupole_coupling_mm_per_s": 10.02, "Vzz_1e21_V_per_m2": -22.9, "asymmetry": 0, "Vzz_axis": "along c"}, "Sb2": {"isomer_shift_mm_per_s": -1.92, "quadrupole_coupling_mm_per_s": 10.67, "Vzz_1e21_V_per_m2": -24.3, "asymmetry": 0, "Vzz_axis": "along c"}, "Sb3": {"isomer_shift_mm_per_s": 0.9, "quadrupole_coupling_mm_per_s": -1.23, "Vzz_1e21_V_per_m2": 2.79, "asymmetry": 0.38, "Vzz_axis": "along c (towards a neighbouring Au)"}}, "mean_isomer_shift_mm_per_s": -0.51}, "structure": {"cell": {"a": 4.89, "c": 10.997}, "sites": [["Ba", "2g", 0, 0.5, 0.2416], ["Au", "1a", 0, 0, 0], ["Au", "2g", 0, 0.5, 0.6292], ["Zn", "1b", 0.5, 0.5, 0], ["Sb", "1c", 0.5, 0.5, 0.5], ["Sb", "1d", 0, 0, 0.5], ["Sb", "2g", 0, 0.5, 0.8751]], "relaxed_in": "r²SCAN+rVV10", "starting_structure": "a calculated one from the Alexandria database"}, "ground_state": {"method": "r²SCAN+rVV10", "program": "dft", "energy_above_hull_meV_per_atom": 30, "magnetic_order": "none"}, "notes_on_the_results": {"notes": ["At Sb3, a coarser mesh of k-points changes the quadrupole coupling by 0.13 mm/s.", "By Löwdin's projections, Sb1's valence shell holds 1.75 s and 3.50 p electrons, of which the p orbital along the axis of Vzz holds 1.32 electrons, and the two across it 1.09 each on average; Sb2's valence shell holds 1.75 s and 3.50 p electrons, of which the p orbital along the axis of Vzz holds 1.33 electrons, and the two across it 1.09 each on average; Sb3's valence shell holds 1.65 s and 3.98 p electrons, of which the p orbital along the axis of Vzz holds 1.31 electrons, and the two across it 1.34 each on average. These counts move charge from anions to cations, so they compare only between sites with like neighbours, and to about 0.03 electron. In our tests such counts followed large changes of a gradient, but not always those of about 10%. In a few test crystals an s electron was worth about −19 mm/s of shift, and a p electron +1."]}, "run_times": {"this_property": ["r²SCAN+rVV10 single point with electric field gradients, 2 runs (10 atoms): 18 s (648 k-points) and 28 s (1,440 k-points) on 16 vCPUs (AMD EPYC).", "r²SCAN+rVV10 single point (10 atoms, 384 k-points): 55 s on 4 vCPUs (AMD EPYC).", "Together these used 16 vCPU-minutes."]}}